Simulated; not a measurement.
{"formula": "KNiFe(PO4)2", "space_group": "P2_1/c", "property": "refractive index and optical absorption", "method": {"name": "r²SCAN+U by independent particles, moved to HSE06's gap, without excitons, local fields, phonons or spin–orbit coupling", "program": "dft", "known_error": "We have no test on magnets, and in our tests on 54 other crystals with direct gaps over 1.2 eV, it missed the refractive index measured below the gap by 3% on average."}, "notes": ["In a magnet one shift for all transitions is crude, and those within an ion's own shell, which colour many such crystals, are missing.", "The onsets share the error of HSE06's gap. In our tests on 44 magnetic insulators of 3d metals, HSE06 missed the measured gap, mostly an edge of absorption, by 0.7 eV on average, and was usually too wide.", "Coordinates of k are in the reciprocal axes of the conventional cell.", "The remaining notes are on the crystal's structure and ground state.", "In our tests on oxides, the gap in r²SCAN with a U missed measured ones by 0.5 eV on average, and was about as often too wide as too narrow.", "r²SCAN+U can choose the wrong magnetic order, or give one to a crystal that really has none."], "caution": "The crystal's structure or ground state is in some doubt; see the notes after the results.", "structure": {"cell": {"a": 5.106, "b": 14.507, "c": 9.24, "beta": 104.75}, "sites": [["K", "4e", 0.1816, 0.1772, 0.3151], ["Ni", "4e", 0.2429, 0.0446, 0.9605], ["Fe", "4e", 0.2279, 0.6289, 0.8829], ["P", "4e", 0.2562, 0.6716, 0.5365], ["P", "4e", 0.3077, 0.0062, 0.6789], ["O", "4e", 0.056, 0.0476, 0.7248], ["O", "4e", 0.0829, 0.5862, 0.4681], ["O", "4e", 0.1162, 0.7447, 0.9447], ["O", "4e", 0.2249, 0.5817, 0.0886], ["O", "4e", 0.2365, 0.6887, 0.6972], ["O", "4e", 0.4121, 0.0785, 0.5855], ["O", "4e", 0.4497, 0.1644, 0.9707], ["O", "4e", 0.4931, 0.0124, 0.1699]], "relaxed_in": "r²SCAN+U (U = 2.4 eV on Ni and 2.5 eV on Fe)", "starting_structure": "a calculated one from the Materials Project"}, "values": {"refractive_index_at_long_wavelengths": 1.72, "electronic_permittivity": 2.96, "refractive_index_at_589_nm": 1.76, "refractive_index_at_589_nm_by_polarisation": {"nearly perpendicular to the bc plane": 1.72, "along b": 1.76, "at 4° from c": 1.78}, "birefringence_at_long_wavelengths": 0.047, "birefringence_at_589_nm": 0.061, "abbe_number": 25, "onset_of_direct_absorption_at_1_per_μm_eV": 3.79, "onset_above_band_gap_eV": 0.14, "onset_of_direct_absorption_at_10_per_μm_eV": 4.0, "direct_absorption_at_589_nm_per_μm": 0, "efficiency_of_an_ideal_solar_cell_0.5_μm_thick_by_direct_absorption_percent": 0.4}, "ground_state": {"method": "r²SCAN+U", "program": "dft", "energy_above_hull_meV_per_atom": 0, "magnetic_order": "ferrimagnetic", "kind_of_order_is_decided_in_this_method": false}, "notes_on_the_results": {"notes": ["Every transition is moved up by 1.06 eV, which makes the least direct gap 3.67 eV, as in HSE06. The band gap in HSE06 is 3.65 eV, and without phonons nothing is absorbed between the two.", "The transition across r²SCAN+U's least direct gap, at the zone-boundary point k = (0.5, 0, 0), is forbidden or nearly so: its Kane energy 2|p|²/m is under 0.01 eV. The first transition at that point whose mean Kane energy is 1 eV or more lies 2.18 eV higher.", "Some polarisation reaches 1 per μm at 3.72 eV, and at 4.00 eV all of them do, a spread of 0.28 eV. The first polarisation lies at 28° from c and the last nearly perpendicular to the bc plane, 59° apart.", "Up to 11 eV, the mean ε₂, smoothed by 0.1 eV, has peaks of 1.5 at 4.5 eV and 1.3 at 5.8 eV.", "The remaining notes are on the crystal's structure and ground state.", "The magnetic order is undecided, since the lowest states are too close to rank with confidence.", "The gap depends on the order: in r²SCAN+U and on the same k-points, another state, with opposed spins and no net moment, has a gap that is 0.20 eV wider."]}, "run_times": {"this_property": ["HSE06 single point with band energies (52 atoms, 12 k-points, bands at 7 k-points, spin-polarised): 83 s on 32 vCPUs (AMD EPYC).", "r²SCAN+U single point with independent-particle optics (52 atoms, 64 k-points, 394 bands, k·p interpolation between the k-points, spin-polarised): 4.9 min on 16 vCPUs (AMD EPYC).", "r²SCAN+U single point with independent-particle optics (52 atoms, 64 k-points, 1 k-point for the optics, 119 empty bands, spin-polarised): 3.8 min on 16 vCPUs (AMD EPYC).", "Together these used 3.1 vCPU-hours."]}}